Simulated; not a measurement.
{"formula": "C13H10N4O4", "space_group": "P-1", "property": "band gap", "method": {"name": "HSE06, without phonons or spin–orbit coupling, but for the values that name the coupling", "program": "dft", "known_error": ""}, "notes": ["HSE06's band edges were sought on its k-mesh, at points where the ground state's bands lie at or near their edges, and where its own levels pointed to a narrower gap. So a place that symmetry doesn't fix is usually taken from those bands, and is only rough.", "Coordinates of k are in the reciprocal axes of the conventional cell."], "values": {"band_gap_eV": 2.72, "gap_type": "indirect, but nearly direct", "valence_top_at": "near k = (0.39, −0.21, 0)", "conduction_bottom_at": "zone-boundary point k = (0.5, 0.5, 0)", "least_direct_gap_eV": 2.75, "least_direct_gap_at": "zone-boundary point k = (0.5, 0.5, 0)", "band_gap_with_spin_orbit_eV": 2.72}, "structure": {"cell": {"a": 7.472, "b": 8.648, "c": 10.096, "alpha": 75.79, "beta": 74.63, "gamma": 76.84}, "sites": [["C", "2i", 0.0333, 0.0718, 0.2389], ["C", "2i", 0.0616, 0.7271, 0.005], ["C", "2i", 0.0794, 0.3, 0.0463], ["C", "2i", 0.1104, 0.9539, 0.8111], ["C", "2i", 0.1269, 0.2002, 0.167], ["C", "2i", 0.1609, 0.854, 0.9329], ["C", "2i", 0.2575, 0.5063, 0.5599], ["C", "2i", 0.2903, 0.5601, 0.6689], ["C", "2i", 0.3187, 0.3465, 0.5427], ["C", "2i", 0.3799, 0.4501, 0.7654], ["C", "2i", 0.3731, 0.7891, 0.0892], ["C", "2i", 0.4075, 0.237, 0.6401], ["C", "2i", 0.4355, 0.2862, 0.7546], ["H", "2i", 0.0721, -0.0065, 0.332], ["H", "2i", 0.0895, 0.6514, 0.1026], ["H", "2i", 0.1559, 0.3972, 0.9918], ["H", "2i", 0.1832, 0.0542, 0.7565], ["H", "2i", 0.2463, 0.6862, 0.6768], ["H", "2i", 0.2969, 0.309, 0.4546], ["H", "2i", 0.3231, 0.6743, 0.1311], ["H", "2i", 0.3633, 0.9875, 0.932], ["H", "2i", 0.4052, 0.4905, 0.8512], ["H", "2i", 0.4594, 0.1124, 0.6283], ["O", "2i", 0.09, 0.7568, 0.4856], ["O", "2i", 0.1399, 0.5742, 0.3601], ["O", "2i", 0.3324, 0.1339, 0.3143], ["O", "2i", 0.3533, 0.3492, 0.1508], ["N", "2i", 0.1565, 0.6197, 0.4623], ["N", "2i", 0.2798, 0.2297, 0.2141], ["N", "2i", 0.3033, 0.886, 0.9808], ["N", "2i", 0.4893, 0.8307, 0.1429]], "relaxed_in": "r²SCAN+rVV10", "starting_structure": "a measured one from the Crystallography Open Database"}, "ground_state": {"method": "r²SCAN+rVV10", "program": "dft", "energy_above_hull_meV_per_atom": 418, "band_gap_eV": 2.05, "magnetic_order": "none"}, "notes_on_the_results": {"notes": ["At their nearest, the two edges' k-points lie 0.26 Å⁻¹ apart.", "Spin–orbit coupling doesn't change the gap in r²SCAN on this structure, and so is taken not to change HSE06's.", "The remaining notes are on the crystal's structure and ground state.", "Its volume ends 8% smaller than in the measured structure from which it began. The calculation leaves out thermal and zero-point expansion."]}, "run_times": {"this_property": ["HSE06 single point with band energies (62 atoms, 18 k-points, bands at 7 k-points): 42 s on 32 vCPUs (Intel Xeon).", "r²SCAN single point, 2 runs (62 atoms): 9 s (18 k-points) and 20 s (75 k-points) on 16 vCPUs (AMD EPYC).", "r²SCAN single point with band energies, 2 runs (62 atoms, 18 k-points): 14 s (bands at 38 k-points) and 19 s (bands at 78 k-points) on 16 vCPUs (AMD EPYC).", "r²SCAN+SOC single point with band energies (62 atoms, 18 k-points, with a search for the band edges over many further k-points): 25 s on 16 vCPUs (AMD EPYC).", "Together these used 46 vCPU-minutes.", "Of these, the runs added for a study of the band edges with spin–orbit coupling (methods run: r²SCAN, r²SCAN+SOC) used 23 vCPU-minutes.", "A calculation may also rest on runs that weren't added for it."]}}